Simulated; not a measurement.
{"formula": "BaPd3Si2", "space_group": "P6/mmm", "property": "Bader charges", "method": {"name": "r²SCAN, with Bader's analysis of the density", "program": "our DFT code", "known_error": "In our tests on over 100 crystals, our DFT code's and VASP's mean charges of an element differed by 0.01 e in the median, and by about 0.3 e at most, in perchlorates, where our DFT code's match a calculation with all the electrons."}, "notes": ["A Bader charge is not an oxidation state: in a salt it's usually smaller, and in an alloy it also counts how the atoms share the space.", "Our own script averages the atoms' charges, and gives any maximum of the density on a bond between two like atoms of a non-metal or metalloid to those atoms.", "Electrons between the atoms, as in an electride, count as an atom's unless the density has a maximum there."], "values": {"mean_charges_e": {"Ba": 1.26, "Pd": -0.67, "Si": 0.38}, "mean_basin_volumes_Å3": {"Ba": 24.3, "Pd": 20.0, "Si": 14.2}}, "structure": {"cell": {"a": 6.069, "c": 3.537}, "sites": [["Ba", "1a", 0, 0, 0], ["Pd", "3g", 0.5, 0, 0.5], ["Si", "2c", "1/3", "2/3", 0]], "relaxed_in": "r²SCAN", "starting_structure": "a calculated one from the Alexandria database"}, "ground_state": {"method": "r²SCAN", "program": "our DFT code", "energy_above_hull_meV_per_atom": 88, "magnetic_order": "none"}, "run_times": {"this_property": ["Our DFT code, r²SCAN single point with Bader charges (6 atoms, 896 k-points): 26 s on 4 vCPUs (Intel Xeon)."]}}